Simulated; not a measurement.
{"formula": "YNiRhGa2", "space_group": "I-4m2", "property": "Bader charges", "method": {"name": "r²SCAN, with Bader's analysis of the density", "program": "our DFT code", "known_error": "In our tests on over 100 crystals, our DFT code's and VASP's mean charges of an element differed by 0.01 e in the median, and by about 0.3 e at most, in perchlorates, where our DFT code's match a calculation with all the electrons."}, "notes": ["A Bader charge is not an oxidation state: in a salt it's usually smaller, and in an alloy it also counts how the atoms share the space.", "Our own script averages the atoms' charges, and gives any maximum of the density on a bond between two like atoms of a non-metal or metalloid to those atoms.", "Electrons between the atoms, as in an electride, count as an atom's unless the density has a maximum there."], "caution": "The crystal's structure or ground state is in some doubt; see the notes after the results.", "structure": {"cell": {"a": 4.044, "c": 10.298}, "sites": [["Y", "2a", 0, 0, 0], ["Ni", "2c", 0, 0.5, 0.25], ["Rh", "2d", 0, 0.5, 0.75], ["Ga", "4e", 0, 0, 0.3768]], "relaxed_in": "r²SCAN", "starting_structure": "a calculated one from the Alexandria database"}, "values": {"mean_charges_e": {"Y": 1.76, "Ni": -0.4, "Rh": -0.96, "Ga": -0.2}, "mean_basin_volumes_Å3": {"Y": 15.7, "Ni": 15.1, "Rh": 20.3, "Ga": 16.6}}, "ground_state": {"method": "r²SCAN", "program": "our DFT code", "energy_above_hull_meV_per_atom": 39, "magnetic_order": "none"}, "notes_on_the_results": {"notes": ["The remaining notes are on the crystal's structure and ground state.", "Another structure of this formula, one built by analogy with a form of LaNiRhGa₂, in space group P4/nmm, lies 36 meV per atom below the crystal."]}, "run_times": {"this_property": ["Our DFT code, r²SCAN single point with Bader charges (5 atoms, 1,125 k-points): 29 s on 4 vCPUs (Intel Xeon)."]}}